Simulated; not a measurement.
{"formula": "Mg2PbBi2", "space_group": "P-3m1", "property": "band gap", "method": {"name": "HSE06, without phonons or spin–orbit coupling, but for the values that name the coupling", "program": "dft", "known_error": "In our tests on 56 compounds of Tl, Pb or Bi, HSE06 without spin–orbit coupling missed the measured gap by 0.5 eV on average, and was usually too wide."}, "notes": ["The change that spin–orbit coupling makes to the gap is from HSE06 made self-consistent with it.", "In our tests on 16 gaps under 4 eV, HSE06 with the coupling was 0.2 eV narrower than measured on average, and it can be 1 eV narrower in an ionic crystal."], "caution": "Some of these results are doubtful; see the notes after them.", "values": {"band_gap_eV": 0.66, "gap_type": "direct", "valence_top_at": "A", "conduction_bottom_at": "A", "least_direct_gap_eV": 0.66, "band_gap_with_spin_orbit_eV": 0.0}, "structure": {"cell": {"a": 4.805, "c": 7.684}, "sites": [["Mg", "2d", "1/3", "2/3", 0.3697], ["Pb", "1a", 0, 0, 0], ["Bi", "2d", "1/3", "2/3", 0.756]], "relaxed_in": "r²SCAN+rVV10", "starting_structure": "a calculated one, made by putting other elements into a structure from the Materials Project or the Crystallography Open Database and relaxing it with the learned potential PET-OMat"}, "ground_state": {"method": "r²SCAN+rVV10", "program": "dft", "energy_above_hull_meV_per_atom": 0, "band_gap_eV": 0.61, "band_gap_with_spin_orbit_eV": 0.0, "magnetic_order": "none"}, "notes_on_the_results": {"notes": ["With the coupling, any gap is under 0.05 eV."]}, "run_times": {"this_property": ["HSE06 single point with band energies, 2 runs (5 atoms, 144 k-points): 13 s (bands at 3 k-points) and 22 s (bands at 1 k-point) on 16 vCPUs.", "HSE06+SOC single point with band energies, 2 runs (5 atoms, 144 k-points): 5.1 min (bands at 1 k-point) and 5.5 min (bands at 4 k-points) on 16 vCPUs (Intel Xeon).", "Together these used 3.0 vCPU-hours."]}}